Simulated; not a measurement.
{"formula": "Ag2HgSiTe4", "space_group": "I-42m", "property": "Seebeck coefficient against doping and temperature", "of": {"carriers": "electrons"}, "method": {"name": "Boltzmann equation at a constant relaxation time, on r²SCAN's bands with spin–orbit coupling and without rVV10", "program": "The DFT code and BoltzTraP2 26.3.1", "known_error": "In our tests on six undoped semimetals at 300 K, it had the wrong sign in four, and missed the measured coefficients by 9 to 177 μV/K. In later tests with the DFT code on ScAs and WSi₂, whose bands overlap by over 1 eV, it had the right signs, and missed their small coefficients by up to 7 μV/K. In our tests on 18 doped crystals with gaps under 1 eV in r²SCAN, it missed 76 measured coefficients by 24 μV/K in the median, and nine in ten by under 100."}, "notes": ["BoltzTraP2 interpolated the bands from 162 k-points that symmetry leaves distinct, and misses further points near the edges by about 2 meV.", "The undoped values hang on the gap, and the coefficient above all on the assumption that electrons and holes have the same relaxation time.", "Each mass is that of one parabolic band with as many electrons and the same conductivity or Seebeck coefficient. Those are of the electrons alone, and count the undoped crystal's own among them.", "The values without an axis are for grains of all orientations side by side.", "While one sign of carrier conducts, the coefficient depends on how the relaxation time changes with energy, and not on its length. The second set of values has scattering in proportion to the density of states, which in doped crystals missed measurements by more, nearly always falling short, and sometimes had the wrong sign.", "Doping only moves the Fermi level in the static crystal's bands, which is crude at 10²¹ per cm³. Phonon drag and polarons are left out, and whether the crystal can be so doped or so heated isn't calculated.", "The remaining notes are on the crystal's structure and ground state.", "r²SCAN+rVV10 puts Cu's and Ag's filled d levels too high, so such a compound's gap is typically 0.6 to 1.1 eV too narrow, and can close.", "With spin–orbit coupling a gap in r²SCAN+rVV10 is usually too narrow, so it needn't be nearer the real one than the gap without."], "caution": "Some of these results are doubtful; see the notes after them.", "structure": {"cell": {"a": 6.278, "c": 12.58}, "sites": [["Ag", "4d", 0, 0.5, 0.25], ["Hg", "2a", 0, 0, 0], ["Si", "2b", 0, 0, 0.5], ["Te", "8i", 0.2271, 0.2271, 0.378]], "relaxed_in": "r²SCAN+rVV10", "starting_structure": "a calculated one, made by putting other elements into a structure from the Materials Project or the Crystallography Open Database and relaxing it with the learned potential PET-OMat"}, "values": {"net_doping_per_cm3": [1e+18, 1e+19, 1e+20, 1e+21], "seebeck_coefficient_microvolt_per_K": {"300 K": [-135, -113, -53, null], "600 K": [-155, -190, -103, null], "900 K": [-127, -168, -144, null]}, "seebeck_coefficient_with_scattering_by_density_of_states_microvolt_per_K": {"300 K": [-37, 43, -14, null], "600 K": [-62, -5, -13, null], "900 K": [-55, -39, -12, null]}, "seebeck_coefficient_by_axis_microvolt_per_K": {"a": {"300 K": [-136, -117, -55, null], "600 K": [-174, -198, -108, null], "900 K": [-153, -187, -150, null]}, "c": {"300 K": [-132, -98, -43, null], "600 K": [-97, -160, -81, null], "900 K": [-39, -98, -111, null]}}, "conductivity_over_relaxation_time_1e18_per_ohm_m_s": {"300 K": [0.42, 2.2, 13, null], "600 K": [0.83, 2.0, 12, null], "900 K": [2.3, 2.8, 12, null]}, "conductivity_over_relaxation_time_by_axis_1e18_per_ohm_m_s": {"a": {"300 K": [0.47, 2.5, 16, null], "600 K": [0.94, 2.3, 15, null], "900 K": [2.6, 3.3, 15, null]}, "c": {"300 K": [0.32, 1.5, 7.3, null], "600 K": [0.62, 1.3, 6.6, null], "900 K": [1.5, 1.8, 5.8, null]}}, "undoped_seebeck_coefficient_microvolt_per_K": {"300 K": -141, "600 K": -133, "900 K": -121}, "undoped_seebeck_coefficient_with_scattering_by_density_of_states_microvolt_per_K": {"300 K": -129, "600 K": -71, "900 K": -57}, "undoped_seebeck_coefficient_by_axis_microvolt_per_K": {"a": {"300 K": -149, "600 K": -155, "900 K": -147}, "c": {"300 K": -118, "600 K": -68, "900 K": -31}}, "undoped_conductivity_over_relaxation_time_1e18_per_ohm_m_s": {"300 K": 0.13, "600 K": 0.76, "900 K": 2.2}, "undoped_conductivity_over_relaxation_time_by_axis_1e18_per_ohm_m_s": {"a": {"300 K": 0.14, "600 K": 0.85, "900 K": 2.6}, "c": {"300 K": 0.1, "600 K": 0.57, "900 K": 1.5}}, "undoped_carriers_of_each_sign_per_cm3": {"300 K": 2.2e+17, "600 K": 2.8e+18, "900 K": 1.2e+19}, "fermi_level_above_the_conduction_band_bottom_eV": {"300 K": [0.07, 0.18, 0.34, null], "600 K": [0.06, 0.13, 0.32, null], "900 K": [0.07, 0.11, 0.29, null]}, "conductivity_mass_in_electron_masses": {"300 K": [0.068, 0.13, 0.21, null], "600 K": [0.13, 0.15, 0.23, null], "900 K": [0.19, 0.19, 0.24, null]}, "seebeck_mass_in_electron_masses": {"300 K": [0.055, 0.19, 0.39, null], "600 K": [0.16, 0.23, 0.4, null], "900 K": [0.3, 0.31, 0.42, null]}, "highest_power_factor_over_relaxation_time_1e10_W_per_m_K2_s": {"300 K": 4.0, "600 K": 13, "900 K": 25}, "doping_at_that_power_factor_per_cm3": {"300 K": 4e+19, "600 K": 1e+20, "900 K": 2e+20}, "seebeck_coefficient_at_that_power_factor_microvolt_per_K": {"300 K": -76, "600 K": -98, "900 K": -112}, "with_a_coefficient_of_at_least_100_microvolt_per_K": {"highest_power_factor_over_relaxation_time_1e10_W_per_m_K2_s": {"300 K": 3.6, "600 K": 13}, "doping_at_that_power_factor_per_cm3": {"300 K": 2e+19, "600 K": 1e+20}, "seebeck_coefficient_at_that_power_factor_microvolt_per_K": {"300 K": -100, "600 K": -101}}, "gap_of_these_bands_eV": 0.07}, "ground_state": {"method": "r²SCAN+rVV10", "program": "dft", "energy_above_hull_meV_per_atom": 15, "magnetic_order": "none"}, "notes_on_the_results": {"notes": ["The undoped crystal's own electrons and holes change the coefficient by 10 μV/K or more up to 10¹⁹ per cm³ at 600 K and up to 10¹⁹ at 900 K, and the second set's often at heavier doping and lower temperature too. Those values hang on the gap, and on giving electrons and holes the same relaxation time. r²SCAN usually makes a gap too narrow. HSE06 gives these bands a gap of 0.48 eV.", "The bands have a gap of 0.07 eV, against a gap of 0.25 eV without spin–orbit coupling. A narrow gap or an overlap can change much with the method, and these results with it.", "Within 0.3 eV of their bottom, the conduction bands have minima at Γ (one valley) and at the zone-boundary point k = (0.5, 0.5, 0) (2 valleys, 0.17 eV higher). Here k is in the reciprocal axes of the conventional cell. Valleys with a barrier of under 15 meV between them count as one.", "A null Seebeck coefficient at one doping is where the Fermi level would lie over 0.5 eV beyond the gap, which wasn't calculated.", "The highest power factor is sought among the dopings of 10¹⁷ to 10²¹ per cm³ that give the coefficient the carriers' own sign, and leave the Fermi level within 0.5 eV of the gap. At 300 and 600 K its coefficient is under 100 μV/K in size, so the carriers' own conduction of heat would leave a poor thermoelectric."]}, "run_times": {"this_property": ["r²SCAN single point, 2 runs (8 atoms): 6 s (36 k-points) and 6 s (147 k-points) on 4 vCPUs (AMD EPYC 9R45).", "r²SCAN single point with band energies (8 atoms, 5×5×5 k-mesh, bands at 61 k-points): 7 s on 16 vCPUs (AMD EPYC).", "r²SCAN single point with band energies, 3 runs (8 atoms, 5×5×5 k-mesh): from 10 s (bands at 10 k-points) to 24 s (bands at 14 k-points) on 4 vCPUs, summing to 44 s.", "r²SCAN+SOC single point with band energies, 4 runs (8 atoms, 75 k-points): from 18 s (bands at 20 k-points) to 49 s (bands at 75 k-points) on 16 vCPUs (AMD EPYC), summing to 2.1 min.", "BoltzTraP2, band interpolation and Boltzmann transport (8 atoms, 10 bands, 162 irreducible k-points): 6 s on 4 vCPUs (Intel Xeon).", "BoltzTraP2, band interpolation and search for valleys (8 atoms, 10 bands, 162 irreducible k-points): 7 s on 4 vCPUs (Intel Xeon).", "Together these used 40 vCPU-minutes."]}}